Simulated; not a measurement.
{"formula": "C16H13NO", "space_group": "P-1", "property": "relaxed structure and formation energy", "method": {"name": "r²SCAN+rVV10", "program": "dft", "known_error": "On molecular and organic crystals with hydrogen in our tests, none with a Hubbard U, it put 14 formation energies 0.1 eV per atom below their measured enthalpies, and made volumes 5% too small, on average. Its competing phases and elements may have used any of our builds. Put on one zero, their energies agreed within 0.13 meV per atom in nine of ten, but about one magnetic run in fifty ended in another state."}, "notes": ["The hull is built from a list of measured and predicted phases of these elements, in the same method. Most of those were relaxed by a learned potential and then loosely by DFT, which in a few left the potential's cell as it was.", "The formation energy leaves out zero-point energy, which matters with so much hydrogen, and in our tests those of compounds rich in N–H bonds lay 0.06 to 0.19 eV per atom below their measured enthalpies.", "The cohesive energy is relative to free atoms, and not to free molecules.", "An organic compound can lie far above the hull and still keep, since its bonds change only over high barriers.", "The groups are judged by their atoms' distances, and leave out bonds to metals.", "A label such as C1 counts that element's sites, in the structure's order.", "The formation energy is relative to graphite, H₂ molecules, O₂ molecules and N₂ molecules.", "Our list of phases has no other structure of this formula, so none was compared."], "caution": "Some of these results are doubtful; see the notes after them.", "structure": {"cell": {"a": 7.853, "b": 9.198, "c": 9.512, "alpha": 60.85, "beta": 79.52, "gamma": 69.4}, "sites": [["C", "2i", -0.0028, 0.2652, 0.4426], ["C", "2i", 0.0389, 0.7873, 0.6611], ["C", "2i", 0.0452, 0.2525, 0.1894], ["C", "2i", 0.0969, 0.7754, 0.3973], ["C", "2i", 0.1208, 0.3603, 0.3908], ["C", "2i", 0.1724, 0.3444, 0.1384], ["C", "2i", 0.206, 0.4002, 0.2416], ["C", "2i", 0.2416, 0.0207, 0.9923], ["C", "2i", 0.2649, 0.3912, 0.9845], ["C", "2i", 0.2672, 0.8842, 0.9567], ["C", "2i", 0.2967, 0.1653, 0.8817], ["C", "2i", 0.305, 0.3219, 0.8806], ["C", "2i", 0.3504, 0.8882, 0.813], ["C", "2i", 0.3805, 0.1658, 0.7369], ["C", "2i", 0.3973, 0.412, 0.7259], ["C", "2i", 0.4096, 0.03, 0.7014], ["H", "2i", 0.0002, 0.1699, 0.6983], ["H", "2i", 0.0067, 0.2183, 0.1085], ["H", "2i", 0.1373, 0.858, 0.6244], ["H", "2i", 0.1699, 0.868, 0.3686], ["H", "2i", 0.1507, 0.4023, 0.4696], ["H", "2i", 0.1962, 0.6574, 0.3961], ["H", "2i", 0.1815, 0.0108, 0.1067], ["H", "2i", 0.2234, 0.7726, 0.0441], ["H", "2i", 0.3045, 0.4707, 0.206], ["H", "2i", 0.3167, 0.5011, 0.9441], ["H", "2i", 0.373, 0.7795, 0.7881], ["H", "2i", 0.479, 0.0338, 0.5909], ["H", "2i", 0.4889, 0.3533, 0.5311], ["O", "2i", 0.436, 0.5487, 0.6756], ["N", "2i", 0.4331, 0.3156, 0.6454]], "relaxed_in": "r²SCAN+rVV10", "before_relaxation": {"source": "a measured one from the Crystallography Open Database", "space_group": "P-1", "cell": {"a": 8.117, "b": 9.256, "c": 9.393, "alpha": 62.29, "beta": 80.93, "gamma": 72.18}, "sites": [["C", "2i", 0.0048, 0.2636, 0.4412], ["C", "2i", 0.0343, 0.7821, 0.6687], ["C", "2i", 0.0478, 0.2602, 0.1816], ["C", "2i", 0.0841, 0.7814, 0.3964], ["C", "2i", 0.1278, 0.3553, 0.3951], ["C", "2i", 0.1737, 0.3483, 0.1373], ["C", "2i", 0.2097, 0.3979, 0.246], ["C", "2i", 0.2533, 0.0235, 0.9951], ["C", "2i", 0.264, 0.3974, 0.9814], ["C", "2i", 0.2802, 0.8873, 0.9606], ["C", "2i", 0.3055, 0.1662, 0.8834], ["C", "2i", 0.3082, 0.3257, 0.8803], ["C", "2i", 0.3605, 0.8893, 0.8188], ["C", "2i", 0.388, 0.1646, 0.7407], ["C", "2i", 0.3966, 0.415, 0.7247], ["C", "2i", 0.4174, 0.0295, 0.7061], ["H", "2i", 0.0029, 0.1625, 0.6875], ["H", "2i", 0.0177, 0.2287, 0.1083], ["H", "2i", 0.1187, 0.8433, 0.6408], ["H", "2i", 0.1541, 0.8579, 0.3793], ["H", "2i", 0.1558, 0.3892, 0.4675], ["H", "2i", 0.1592, 0.6781, 0.3918], ["H", "2i", 0.1997, 0.0192, 0.094], ["H", "2i", 0.2427, 0.7909, 0.036], ["H", "2i", 0.2918, 0.4618, 0.2171], ["H", "2i", 0.2978, 0.4989, 0.9447], ["H", "2i", 0.3772, 0.7947, 0.7979], ["H", "2i", 0.4744, 0.0315, 0.609], ["H", "2i", 0.487, 0.342, 0.5521], ["O", "2i", 0.4289, 0.5533, 0.6728], ["N", "2i", 0.4369, 0.3154, 0.6478]]}}, "values": {"formation_energy_eV_per_atom": -0.075, "energy_above_hull_meV_per_atom": 160, "cohesive_energy_eV_per_atom": 5.28, "band_gap_eV": 1.85, "gap_is_direct": false, "least_direct_gap_eV": 2.01, "density_g_per_cm3": 1.39, "volume_Å3_per_atom": 9.06, "magnetic_order": "none", "covalent_groups_of_non_metals_per_formula_unit": {"C16H13NO": 1}, "dimensions_of_bonding": 0, "is_polar": false, "nearest_neighbours_Å": {"H–N": 1.03, "C–H": 1.08, "C–O": 1.24, "C–C": 1.36}, "neighbours": {"C1, C6, C11 and C12": "3 C at 1.36 to 1.50 Å", "C2, C3, C5, C7, C8, C9, C10, C13 and C16": "1 H at 1.08 to 1.09 Å and 2 C at 1.36 to 1.44 Å (C–C–C 118 to 132°)", "C4": "3 H (2 at 1.09 and 1 at 1.10 Å) and 1 C at 1.50 Å", "C14": "2 C at 1.38 and 1.41 Å and 1 N at 1.39 Å", "C15": "1 O at 1.24 Å, 1 N at 1.36 Å and 1 C at 1.49 Å", "H1, H2, H3, H4, H5, H6, H7, H8, H9, H10, H11 and H12": "1 C at 1.08 to 1.10 Å", "H13": "1 N at 1.03 Å, facing 1 O at 1.80 Å (N–H···O 171°)", "O": "1 C at 1.24 Å", "N": "1 H at 1.03 Å and 2 C at 1.36 and 1.39 Å (C–N–C 111°)"}, "lowest_mixture_of_other_formulas": [{"formula": "C", "share_of_atoms": 0.452}, {"formula": "CH4", "space_group": "I-43m", "share_of_atoms": 0.323, "formation_energy_eV_per_atom": -0.258, "structure_is_from": "the Materials Project"}, {"formula": "NH3·H2O", "space_group": "Pbca", "share_of_atoms": 0.226, "formation_energy_eV_per_atom": -0.675}], "energy_above_that_mixture_meV_per_atom": 160}, "measured": ["Measured at 120 K: a = 8.117 Å, b = 9.256 Å, c = 9.393 Å, α = 62.29°, β = 80.93° and γ = 72.18° (Crystal Structure Report Archive 1324, 2010; COD 1520460). The relaxed volume is 5.6% smaller. In the measured cell, the relaxed fractional coordinates put every atom but H within 0.14 Å of its measured place, and every H within 0.30 Å. A measured place of H is often rough, above all where it was found with X-rays, which hardly see H and put it too near the atom that it is bonded to."], "notes_on_the_results": {"notes": ["DFT reaches this structure both by itself and after a learned potential has taken the relaxation's first steps. No distortion of lower symmetry was looked for, except any that an order of spins or orbitals brings, so the crystal may be unstable against one.", "Its volume ends 6% smaller than in the measured structure from which it began. The calculation leaves out thermal and zero-point expansion.", "The strongest bonds, judged by their lengths, form separate C₁₆H₁₃ON groups, and the shortest contact between those is H–O at 1.80 Å. Between atoms other than H it is O–N at 2.83 Å.", "No moments survive from a start with parallel spins.", "The band gap is indirect, from the zone-boundary point k = (0.5, 0, 0) to the zone-boundary point k = (0.5, 0.5, 0). The least direct gap lies at a point near k = (0.31, 0.19, 0.05). Here k is in the reciprocal axes of the conventional cell.", "In our tests on crystals of molecules, so narrow a gap in r²SCAN+rVV10 was typically 25 to 40% narrower than HSE06's, which may itself be too narrow."]}, "run_times": {"relaxation_and_ground_state": ["The learned potential PET-MAD, first guess at the structure, which DFT may not use (62 atoms): 59 s on 4 vCPUs (AMD EPYC).", "r²SCAN+rVV10 single point, 2 runs (62 atoms, spin-polarised): 14 s (18 k-points) and 18 s (3×3×3 k-mesh) on 16 vCPUs (AMD EPYC).", "r²SCAN+rVV10 relaxation, 5 runs (62 atoms): from 10 s (3×3×3 k-mesh, 2 steps) to 40 s (18 k-points, 15 steps) on 16 vCPUs (AMD EPYC), summing to 1.7 min.", "r²SCAN+rVV10 single point with band energies, 3 runs (62 atoms, 3×3×3 k-mesh): from 14 s (bands at 30 k-points) to 30 s (bands at 108 k-points) on 16 vCPUs (AMD EPYC), summing to 63 s.", "Together these used 56 vCPU-minutes."]}}